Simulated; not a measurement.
{"material": "amorphous SiO₂/largely crystalline HfO₂ with an oxide layer of 75% Sc and 25% Ta", "family": "dipole layers between amorphous silica and largely crystalline hafnia", "design": {"dopant": "Ta", "codopant": "Sc", "share": 75}, "added_cations_1e14_per_cm2": {"Sc": 5.44, "Ta": 1.81}, "method": "Learned potentials made this structure. NEP89 quenched the two films, and PET-MAD relaxed them, and then, with every mass set to 25 u, melted the middle of the stack at 5000 K, held it at 3200 K for 4.5 ps, cooled it to 1400 K in 9 ps and then to 100 K, and relaxed it. r²SCAN at 500 eV (PAW, Γ point, dipole correction) then relaxed it for up to 12 steps, towards 0.12 eV/Å. Atoms tagged 0 stayed where the potentials put them, and those tagged 2 moved as one body. The undoped stacks' and crystalline oxides' values were calculated beforehand in the DFT code, with the same PAW files. A threshold shift is the vacuum step of a blank, which is the same stack with a layer of HfO₂, less this stack's.", "check_against_measurements": "This method missed its check: for six elements, differences between mean shifts were 0.32 V off, where 0.25 was allowed and predicting no change gives 0.44. That supports a large change's direction, and not its size. The other quantities are unchecked. Measured with Sc alone, in other stacks: −0.05 V for a whole film of its oxide, with fixed charge taken out (Adachi et al., ECS Transactions 11(4), 157, 2007).", "limits": "There is no silicon channel, gate metal or fixed charge, and the layer was put at the interface by hand. The potentials have no explicit long-range electrostatics. PET-MAD's energies favour large dipoles more than r²SCAN's do, so it probably exaggerates differences between layers. The slab's free faces can set its gap. The melt's height is fixed by an assumed volume for each oxide, which the added thickness mostly repeats.", "note": "This is one small glass. Its step scatters from glass to glass by 0.6 to 1.2 V, depending on the layer, so only the mean of many is a prediction. A state's shares are as the DFT code divides it among the atoms, and another division would give other shares.", "zero_of_the_shifts": "The blank only adds HfO₂ to HfO₂, which should shift nothing, yet its vacuum step lies 0.26 ± 0.05 V from that of the stack with no layer, for an unknown cause. So the zero of these shifts is unsure by about that much, and those from the blank were mostly more negative than the measured ones. This layer's mean shift is negative from the blank and positive from the stack with no layer, so the calculation doesn't show which way it moves a threshold.", "threshold_shift_of_all_cells_V": {"mean": -0.131, "standard_error": 0.081, "cells": 126, "mean_from_the_stack_with_no_layer": 0.129}, "r2SCAN": {"vacuum_step_hafnia_less_silica_eV": -1.508, "slab_gap_eV": 4.077, "highest_filled_state_shares": {"Si": 0.02, "O": 0.93, "Hf": 0.0, "Sc": 0.05, "Ta": 0.0}, "lowest_empty_state_shares": {"Si": 0.0, "O": 0.32, "Hf": 0.09, "Sc": 0.22, "Ta": 0.36}, "threshold_shift_V": -0.0, "largest_force_left_eV_per_angstrom": 0.082, "dopants": {"Sc": {"effective_coordination_number": 4.69, "oxygen_bond_angstrom": 2.044, "share_of_its_oxygens_on_Si": 0.26, "share_of_its_oxygens_on_Hf": 0.7}, "Ta": {"effective_coordination_number": 5.04, "oxygen_bond_angstrom": 1.944, "share_of_its_oxygens_on_Si": 0.0, "share_of_its_oxygens_on_Hf": 0.73}}, "Si_O_Si_bridges": 43, "oxygens_on_one_Si": 10, "O_O_bonds": 0}, "structure_from_the_learned_potentials": {"cell_angstrom": [10.5, 10.5, 29.0], "elements": "Si O O O O O O Si O Si O O Si O Si Si O O O O O O O Si O Si Si Si O Si O O Si O Si O O O Si Si O O O O O O Si Si O O O O O O Si Si O O O O O Si Si O O O O Si O Si O Si O Hf Hf O Hf Hf Hf O O Hf Hf O O Hf Hf O Hf O O O O O O O Hf O Hf Hf O O O Hf O O O O O O Hf O O Hf O O O Hf O O O Hf O O O Hf O Hf O O O O O O O Hf Hf O Hf Hf O O O O Sc O O O O O O O O Sc Ta Sc Sc Sc Sc O O O O Ta O O", "tags": "0001010101010001011001101010100111000001011010011110001100101100101111101222212122212212112121222111122122112211111112222221122111212121122121111111111111111111111111", "positions_angstrom": [[4.192, 7.309, 6.367], [10.113, 2.678, 7.043], [5.676, 0.878, 5.245], [3.963, 2.858, 12.963], [7.445, 2.252, 6.751], [3.828, 9.99, 14.922], [2.158, 2.069, 6.522], [4.272, 9.635, 13.427], [2.629, 6.923, 6.14], [2.047, 0.83, 12.55], [1.363, 6.406, 8.468], [2.887, 6.836, 10.85], [7.486, 5.762, 8.702], [6.693, 7.176, 8.589], [5.198, 10.013, 6.064], [8.619, 0.266, 9.88], [8.448, 8.192, 6.501], [7.477, 5.422, 10.287], [0.446, 3.817, 12.865], [10.499, 6.681, 6.1], [5.989, 3.708, 5.378], [3.726, 3.053, 10.322], [5.857, 9.811, 13.012], [3.377, 1.341, 7.318], [9.371, 8.792, 12.592], [1.363, 6.176, 6.84], [0.016, 9.278, 11.504], [5.959, 2.256, 6.128], [1.088, 2.026, 16.627], [1.162, 3.162, 7.204], [6.44, 9.789, 7.086], [5.465, 6.35, 12.074], [1.404, 6.723, 10.126], [0.706, 8.158, 10.57], [8.837, 1.728, 7.348], [5.156, 6.067, 6.008], [8.263, 9.516, 8.904], [6.666, 4.734, 7.748], [5.213, 7.354, 9.206], [0.268, 5.38, 12.555], [4.788, 8.552, 5.461], [5.491, 1.375, 11.412], [4.963, 8.307, 10.486], [4.737, 2.256, 7.228], [7.684, 0.232, 11.195], [1.644, 3.34, 8.759], [6.424, 5.077, 6.154], [6.576, 0.613, 12.306], [10.079, 10.451, 10.492], [1.99, 1.455, 14.07], [9.203, 5.868, 12.766], [8.926, 6.031, 8.018], [8.643, 1.626, 8.956], [3.774, 10.405, 6.734], [4.708, 2.766, 11.58], [5.961, 5.301, 10.91], [4.245, 7.67, 7.965], [7.83, 5.786, 5.653], [3.863, 8.091, 13.032], [1.404, 4.589, 6.517], [10.04, 4.545, 15.313], [8.141, 1.257, 14.868], [8.938, 6.659, 6.508], [8.978, 0.225, 6.736], [0.913, 10.08, 12.668], [2.813, 1.052, 8.815], [4.972, 5.785, 9.705], [2.399, 2.292, 9.81], [1.726, 1.67, 11.184], [4.21, 7.37, 11.631], [7.182, 1.477, 13.548], [8.029, 9.513, 7.294], [5.854, 4.476, 17.904], [9.536, 1.479, 23.328], [4.288, 9.312, 22.227], [0.79, 7.873, 23.751], [6.037, 1.477, 23.328], [7.744, 3.315, 17.765], [9.536, 6.728, 23.327], [2.817, 9.903, 17.792], [2.538, 8.196, 21.934], [7.786, 9.315, 22.23], [2.538, 6.725, 23.324], [6.217, 7.06, 17.878], [0.784, 5.433, 23.694], [0.787, 4.062, 22.225], [9.419, 5.698, 19.653], [7.782, 5.435, 23.7], [0.69, 3.107, 18.286], [9.729, 1.293, 14.376], [7.788, 2.627, 23.754], [0.9, 9.602, 15.851], [6.038, 2.948, 21.939], [0.84, 9.507, 20.013], [7.789, 7.877, 23.755], [4.287, 7.874, 23.753], [7.786, 4.065, 22.228], [5.152, 4.574, 15.225], [2.46, 0.505, 16.078], [2.585, 0.196, 19.658], [7.746, 6.946, 19.947], [2.538, 2.945, 21.933], [4.285, 2.624, 23.753], [4.377, 8.14, 18.135], [7.782, 0.186, 23.703], [9.525, 0.226, 21.743], [2.489, 4.194, 18.222], [8.168, 10.156, 15.254], [0.79, 2.624, 23.752], [2.533, 0.221, 21.742], [0.634, 8.122, 18.147], [5.962, 9.56, 18.136], [4.254, 9.486, 20.083], [2.53, 5.684, 19.618], [7.81, 2.316, 16.034], [1.044, 1.518, 19.493], [6.397, 2.034, 18.595], [0.788, 9.312, 22.226], [9.536, 8.2, 21.939], [6.033, 0.225, 21.743], [0.784, 0.183, 23.695], [4.287, 4.063, 22.226], [2.534, 5.471, 21.741], [4.332, 4.331, 20.101], [3.836, 1.99, 16.563], [6.038, 6.725, 23.327], [6.031, 5.474, 21.741], [5.866, 0.403, 19.592], [9.287, 7.079, 17.94], [9.557, 9.552, 18.155], [4.288, 0.182, 23.698], [9.214, 2.077, 18.621], [6.038, 8.198, 21.939], [2.509, 7.405, 18.406], [9.525, 5.475, 21.742], [6.076, 5.664, 19.608], [9.692, 0.391, 19.59], [9.537, 2.95, 21.939], [2.538, 1.476, 23.326], [9.964, 9.652, 14.54], [4.287, 5.432, 23.697], [9.264, 7.594, 15.032], [7.773, 4.316, 19.923], [0.704, 4.307, 20.111], [4.376, 3.086, 18.326], [0.62, 6.803, 19.708], [4.406, 6.805, 19.688], [6.617, 6.964, 14.701], [7.781, 9.961, 20.038], [4.172, 6.986, 16.34], [3.432, 0.04, 12.364], [2.274, 4.264, 15.14], [4.069, 1.524, 19.563], [7.74, 8.439, 18.527], [5.896, 6.013, 16.086], [0.591, 2.986, 14.603], [3.854, 3.159, 14.873], [8.104, 7.262, 13.356], [2.288, 6.188, 15.157], [7.741, 5.275, 16.515], [0.612, 5.588, 10.939], [1.251, 6.326, 13.494], [5.904, 3.841, 11.475], [9.524, 6.034, 16.18], [0.859, 6.708, 16.554], [9.686, 4.518, 17.929]]}, "structure_after_r2SCAN": {"cell_angstrom": [10.5, 10.5, 29.0], "elements": "Si O O O O O O Si O Si O O Si O Si Si O O O O O O O Si O Si Si Si O Si O O Si O Si O O O Si Si O O O O O O Si Si O O O O O O Si Si O O O O O Si Si O O O O Si O Si O Si O Hf Hf O Hf Hf Hf O O Hf Hf O O Hf Hf O Hf O O O O O O O Hf O Hf Hf O O O Hf O O O O O O Hf O O Hf O O O Hf O O O Hf O O O Hf O Hf O O O O O O O Hf Hf O Hf Hf O O O O Sc O O O O O O O O Sc Ta Sc Sc Sc Sc O O O O Ta O O", "tags": "0001010101010001011001101010100111000001011010011110001100101100101111101222212122212212112121222111122122112211111112222221122111212121122121111111111111111111111111", "positions_angstrom": [[4.192, 7.309, 6.367], [10.113, 2.678, 7.043], [5.676, 0.878, 5.245], [4.014, 2.57, 12.802], [7.445, 2.252, 6.751], [3.757, 10.001, 14.747], [2.158, 2.069, 6.522], [4.214, 9.575, 13.279], [2.629, 6.923, 6.14], [2.036, 0.782, 12.41], [1.363, 6.406, 8.468], [2.837, 6.666, 10.858], [7.486, 5.762, 8.702], [6.693, 7.176, 8.589], [5.198, 10.013, 6.064], [8.645, 0.266, 9.856], [8.448, 8.192, 6.501], [7.466, 5.408, 10.278], [0.276, 3.826, 12.608], [10.499, 6.681, 6.1], [5.989, 3.708, 5.378], [3.728, 3.07, 10.234], [5.792, 9.749, 12.839], [3.377, 1.341, 7.318], [9.357, 8.753, 12.382], [1.363, 6.176, 6.84], [0.044, 9.27, 11.379], [5.959, 2.256, 6.128], [0.951, 2.053, 16.341], [1.162, 3.162, 7.204], [6.44, 9.789, 7.086], [5.427, 6.269, 12.037], [1.374, 6.712, 10.09], [0.823, 8.218, 10.458], [8.837, 1.728, 7.348], [5.156, 6.067, 6.008], [8.263, 9.516, 8.904], [6.666, 4.734, 7.748], [5.213, 7.354, 9.206], [0.055, 5.398, 12.4], [4.788, 8.552, 5.461], [5.505, 1.27, 11.11], [4.889, 8.256, 10.496], [4.737, 2.256, 7.228], [7.734, 0.166, 11.177], [1.644, 3.34, 8.759], [6.424, 5.077, 6.154], [6.508, 0.553, 12.14], [10.131, 10.47, 10.389], [1.932, 1.454, 13.891], [8.986, 5.841, 12.669], [8.926, 6.031, 8.018], [8.643, 1.626, 8.956], [3.774, 10.405, 6.734], [4.746, 2.656, 11.413], [5.945, 5.241, 10.865], [4.245, 7.67, 7.965], [7.83, 5.786, 5.653], [3.791, 8.011, 12.98], [1.404, 4.589, 6.517], [9.914, 4.494, 15.063], [8.034, 1.256, 14.634], [8.938, 6.659, 6.508], [8.978, 0.225, 6.736], [0.894, 10.052, 12.578], [2.813, 1.052, 8.815], [4.971, 5.769, 9.666], [2.393, 2.299, 9.775], [1.693, 1.686, 11.115], [4.151, 7.259, 11.599], [7.02, 1.486, 13.363], [8.029, 9.513, 7.294], [5.658, 4.592, 17.532], [9.366, 1.58, 22.949], [4.118, 9.413, 21.848], [0.619, 7.974, 23.372], [5.866, 1.578, 22.949], [7.582, 3.41, 17.46], [9.366, 6.829, 22.948], [2.745, 9.982, 17.484], [2.368, 8.297, 21.555], [7.615, 9.416, 21.851], [2.367, 6.826, 22.945], [6.051, 7.161, 17.533], [0.613, 5.534, 23.314], [0.617, 4.163, 21.846], [9.253, 5.837, 19.288], [7.612, 5.536, 23.321], [0.525, 3.206, 17.95], [9.612, 1.271, 14.117], [7.618, 2.728, 23.375], [0.779, 9.541, 15.703], [5.867, 3.049, 21.56], [0.67, 9.604, 19.635], [7.618, 7.978, 23.376], [4.116, 7.974, 23.374], [7.615, 4.166, 21.849], [4.956, 4.709, 14.829], [2.358, 0.572, 15.822], [2.418, 0.288, 19.316], [7.577, 7.066, 19.584], [2.367, 3.046, 21.554], [4.114, 2.725, 23.374], [4.198, 8.248, 17.778], [7.612, 0.287, 23.324], [9.355, 0.327, 21.364], [2.32, 4.308, 17.853], [8.05, 10.159, 15.026], [0.619, 2.725, 23.373], [2.362, 0.322, 21.363], [0.461, 8.227, 17.697], [5.789, 9.668, 17.759], [4.099, 9.573, 19.726], [2.336, 5.809, 19.236], [7.706, 2.339, 15.773], [0.889, 1.612, 19.133], [6.22, 2.154, 18.275], [0.617, 9.413, 21.847], [9.365, 8.301, 21.56], [5.862, 0.326, 21.364], [0.613, 0.284, 23.316], [4.116, 4.164, 21.847], [2.363, 5.572, 21.362], [4.168, 4.435, 19.738], [3.702, 2.05, 16.294], [5.867, 6.826, 22.948], [5.861, 5.575, 21.362], [5.697, 0.492, 19.221], [9.111, 7.176, 17.56], [9.381, 9.661, 17.777], [4.117, 0.283, 23.319], [9.062, 2.199, 18.307], [5.868, 8.299, 21.56], [2.328, 7.526, 18.026], [9.354, 5.576, 21.363], [5.9, 5.784, 19.241], [9.534, 0.48, 19.22], [9.366, 3.05, 21.56], [2.367, 1.577, 22.946], [9.858, 9.627, 14.345], [4.116, 5.532, 23.318], [9.139, 7.647, 14.776], [7.594, 4.431, 19.538], [0.543, 4.402, 19.744], [4.205, 3.189, 18.032], [0.456, 6.902, 19.324], [4.218, 6.905, 19.318], [6.491, 7.106, 14.473], [7.613, 10.058, 19.657], [3.989, 7.029, 16.026], [3.379, -0.064, 12.177], [2.148, 4.252, 14.788], [3.902, 1.613, 19.232], [7.572, 8.549, 18.133], [5.728, 6.083, 15.78], [0.465, 2.974, 14.327], [3.76, 3.186, 14.614], [7.955, 7.337, 13.118], [2.177, 6.176, 14.908], [7.572, 5.292, 16.166], [0.385, 5.685, 10.806], [1.037, 6.358, 13.315], [5.91, 3.768, 11.405], [9.375, 6.018, 15.86], [0.704, 6.666, 16.257], [9.524, 4.634, 17.595]]}, "run_times": ["melt and quench of 2 cells with the learned potential PET-MAD, 64 runs (166 atoms): 2,144 to 5,477 s each on 4 vCPUs (AMD EPYC, Intel Xeon).", "r²SCAN relaxation, 127 runs (166 atoms): 121 to 1,001 s each on 16 vCPUs (AMD EPYC, Intel Xeon).", "HSE06 single point, 4 runs (166 atoms): 422 to 528 s each on 16 vCPUs (AMD EPYC)."]}